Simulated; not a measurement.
{"property": "capture of carriers at a defect's level", "host": "diamond", "formula": "C", "space_group": "Fd-3m", "defect": "S on a site of C next to an interstitial C", "symbol": "S_C–C_i", "level": "(0/-1)", "series": ["Capture at the levels of S_C–C_i in diamond", "Capture at the (0/-1) level of S_C in diamond, alone and with a neighbouring defect", "Capture at the (0/-1) level of C_i in diamond, alone and with a neighbouring defect"], "method": "Every value is calculated by DFT, and not measured, in our plane-wave PAW DFT code. Each is under its method's name: the screened hybrid HSE06; DD-r²SCAN, which is r²SCAN with a share of 1/ε∞ = 0.173 of unscreened exact exchange; the middle-range hybrid HISS; or plain r²SCAN, whose gap is too narrow. The cell has 216 sites, on r²SCAN's lattice, with a shifted 2×2×2 k-mesh and smooth cutoffs centred on 390 eV (HSE06, DD-r²SCAN, HISS and r²SCAN). Each charge's start came from a search of many sites, shapes and spins in r²SCAN and HSE06, on an earlier build, or from further HSE06 relaxations that bettered it. HSE06 relaxed those starts. To find two states that a downhill path joins, one charge's structure is then given the other charge and relaxed. Each method relaxed both states at those spins, and followed each along the line through the minima, with closed shells kept unpolarised. Lower electronic states were searched for at both minima's structures, and not at the other points. The points take a looser SCF tolerance than the default, which moved a test's energy by under 0.2 meV. Where the carrier leaves its orbital on the defect, the difference of the two curves is extended as a straight line. Levels have Kumagai and Oba's correction (Phys. Rev. B 89, 195205), and count from that method's own band edges. Cross-sections follow Alkauskas, Yan and Van de Walle (Phys. Rev. B 90, 075202), on each method's anharmonic curves. All take HSE06's electron–phonon coupling with the bands within 26 meV of the edge, uncorrected for the cell's charge, and a point charge's Sommerfeld factor at HSE06's harmonic mean mass. That analysis is by our own code. There is no spin–orbit coupling, dispersion term, vibrational entropy or narrowing of the gap by vibrations.", "lab_check": {"result": "This kind missed most of the marks that were set before it was compared with measurements. Only its levels passed. The figures are HSE06's, mostly for Si, Ge and GaN, and no gate oxide or silicon nitride was checked.", "levels": "Passed in HSE06 and DD-r²SCAN, and missed in the other two. 55 of 57 were found, and missed by 0.13 eV on average (10% of the gap), and by up to 0.67. DD-r²SCAN's missed by 0.13, HISS's by 0.18 and r²SCAN's by 0.28. Differences within a host missed by 0.14 eV, which is 90% of their mean size, though those over 0.2 eV had the right sign in 93% of pairs. The only three in oxides (Ga₂O₃ and ZnO) were all about 0.4 eV too shallow (34 to 71% of their depth). HSE06's gaps of GaN and AlN are 8% too narrow, and the other hybrids' 5 to 16% too wide. Oxides' gaps may be further off.", "relaxation_energies": "Missed. 20 were too large by 0.17 eV on average (53% of the measured mean), as an offset and not a factor, and the other hybrids' were larger still. In GaN about 0.07 eV of that comes from how the measured ones are defined. Changes within a host were good to 28%, and those over 0.1 eV had the right sign in 96% of pairs. Ten phonon energies were 37% too low, largely as they leave out the ions beyond the cell.", "light": "Missed. All 16 energies were too low, by 0.45 eV on average (17%; DD-r²SCAN's missed by 12% and HISS's by 11%) and by up to 1.3 in ZnO, though changes over 0.2 eV within a host all had the right sign. Ten widths in GaN were within 11% on average, but their order was unreliable.", "cross_sections": "Missed badly. 30 of 44 got a value. The 16 that release under three times their relaxation energy were off by a median factor of 10, and by up to 10⁵. The other 14 were off by a median factor of about 6,000, and by up to 10¹⁰ or more, nearly all too low, as were all 7 at attractive centres.", "barriers": "Missed. The cross-sections' own had a value for only 11, which missed by 0.02 eV on average, or as much as their size. Of the 16 classical barriers on the curves, 8 were under 0.1 eV, and the rest were 0.12 to 2.3 eV. So a high barrier or a small cross-section here doesn't show that the real capture is slow."}, "known_error": "A random sample, of 69 levels of 25 defects, was repeated in HSE06 in a cell about twice as large, at one k-point. In gaps over 2 eV the levels moved by 0.3% of the gap on average, the relaxation energies by 1.5% of their mean and the barriers by 5% of theirs. In narrower gaps those were 1.3%, 7% and 27%, the last mostly in a few cases. Cross-sections typically moved under twofold, but at worst by over 10⁵ (in Ge). By the later, fuller set of those repeats, about one in nine distances between the minima, and one in seven Huang–Rhys factors, moved by 10% or more. Searching 26 crossings in all coordinates changed their barriers by about 20% of their mean, and lowered 5 by over 0.1 eV. In a small cell, VASP's HSE06 repeated 172 sums of the two relaxation energies to 0.3% of their mean in the wider gaps, and to 0.5% in the narrower. In one more it ended in another electronic state, and was 55% higher. A barrier that rests on an extended curve is rough. Searching 61 defects again, with three times the random moves, found a lower state at 7 of their 183 stable charges (4%).", "definitions": "Q is the mass-weighted distance along the straight line from the higher charge's minimum (x = 0) to the lower's (x = 1). A charge's relaxation energy is its energy at the other's structure above its own minimum. Its phonon energy is from the cell's curvature along Q about that minimum, and its Huang–Rhys factor counts the phonons in its relaxation. A barrier on the curves is the least classical energy at which the two states meet, with the carrier at its band's edge. Tunnelling or a crossing off the line can make a real activation energy far lower, and a repulsive centre's field adds to it. Marcus's is (released − λ)²/4λ, for the mean relaxation energy λ, where the two are within twofold. A capture is inverted if it releases more than the final charge's relaxation energy. Light's energies are vertical ones, between the level and that band's edge. They're given where they lie in the gap and both charges keep the carrier on the defect, and don't show that it glows. A width is at half height, for a Gaussian. It takes one vibration along the line for all those in the cell, and so is narrower than they would give wherever soft and stiff ones both take part. A cross-section is for direct capture by many phonons alone, into one final structure, and is the coefficient over √(3kT/m), with the density-of-states mass. It leaves out capture through excited or hydrogen-like states, other vibrations, Auger capture and light, so a real one can be far larger. The carrier is taken to be in its band, though many oxides trap holes by themselves. A host's atom between the sites, with an empty site beside it, has sometimes just swung aside by about 1 Å, with its bonds whole. A small v is a vacancy.", "notes_with_values_in_HSE06_unless_they_name_another_method": ["Some of these results are doubtful; see the notes after them."], "band_gap_eV": {"HSE06": 5.29, "DD-r²SCAN": 5.59, "HISS": 6.02, "r²SCAN": 4.36}, "level_above_valence_band_eV": {"HSE06": 4.47, "DD-r²SCAN": 4.55, "HISS": 4.91, "r²SCAN": 3.85}, "distance_between_the_minima_u½Å": {"HSE06": 0.48, "DD-r²SCAN": 0.48, "HISS": 0.55, "r²SCAN": 0.42}, "longest_move_of_an_atom_Å": {"HSE06": 0.1, "DD-r²SCAN": 0.1, "HISS": 0.11, "r²SCAN": 0.08}, "states": [{"charge": 0, "net_spin_μB": 0, "structure_in_HSE06": "One S lies 0.39 Å from a 4-fold site of C, with 6 C at 1.82 to 2.26 Å. One C lies 0.87 Å from a 4-fold site of C, with 3 C at 1.28 to 1.38 Å. One C lies 0.87 Å from a 4-fold site of C, with 3 C at 1.28 to 1.38 Å. A 4-fold site of C is empty, 1.15 Å from the S, 1.44 Å from the C and 1.44 Å from the C. Of the host's other atoms, these have drawn apart: C–C from 1.54 to 2.40 Å and C–C from 1.54 to 2.40 Å.", "relaxation_energy_eV": {"HSE06": 0.18, "DD-r²SCAN": 0.18, "HISS": 0.23, "r²SCAN": 0.14}, "phonon_energy_meV": {"HSE06": 80, "DD-r²SCAN": 80, "HISS": 79, "r²SCAN": 82}, "Huang_Rhys_factor": {"HSE06": 2.2, "DD-r²SCAN": 2.2, "HISS": 2.8, "r²SCAN": 1.7}}, {"charge": -1, "net_spin_μB": 1, "structure_in_HSE06": "One S lies 0.38 Å from a 4-fold site of C, with 6 C at 1.82 to 2.36 Å. One C lies 0.87 Å from a 4-fold site of C, with 3 C at 1.28 to 1.38 Å. One C lies 0.87 Å from a 4-fold site of C, with 3 C at 1.28 to 1.38 Å. A 4-fold site of C is empty, 1.17 Å from the S, 1.43 Å from the C and 1.43 Å from the C. Of the host's other atoms, these have drawn apart: C–C from 1.54 to 2.40 Å and C–C from 1.54 to 2.40 Å.", "relaxation_energy_eV": {"HSE06": 0.17, "DD-r²SCAN": 0.18, "HISS": 0.23, "r²SCAN": 0.14}, "phonon_energy_meV": {"HSE06": 79, "DD-r²SCAN": 80, "HISS": 79, "r²SCAN": 80}, "Huang_Rhys_factor": {"HSE06": 2.2, "DD-r²SCAN": 2.2, "HISS": 2.9, "r²SCAN": 1.7}}], "electron_capture": {"reaction": "S_C–C_i(0) + e⁻ → S_C–C_i(-1)", "centre": "neutral", "energy_released_eV": {"HSE06": 0.83, "DD-r²SCAN": 1.03, "HISS": 1.11, "r²SCAN": 0.51}, "barrier_rests_on_an_extended_curve_in": "DD-r²SCAN and HISS", "barrier_on_the_curves_eV": {"DD-r²SCAN": "1.3 to 2.3, by where the extension begins", "HISS": "1.0 to 1.6, by where the extension begins"}, "Marcus's_barrier_eV": {"HSE06": 0.61, "DD-r²SCAN": 1.02, "HISS": 0.86, "r²SCAN": 0.25}, "emitted_light_eV": {"HSE06": 0.65, "DD-r²SCAN": 0.86, "HISS": 0.88, "r²SCAN": 0.37}, "its_width_at_0_K_eV": {"HSE06": 0.27, "DD-r²SCAN": 0.28, "HISS": 0.31, "r²SCAN": 0.24}, "absorbed_light_that_frees_the_carrier_eV": {"HSE06": 1.0, "DD-r²SCAN": 1.21, "HISS": 1.34, "r²SCAN": 0.65}, "doubts_on_the_cross_section": "In HSE06 the capture releases over three times its relaxation energy, where one vibration gives far too little, and other routes usually take over.", "direct_multiphonon_cross_section_at_300_K_cm²": {"HSE06": 4.5e-18, "r²SCAN": 2.6e-16}, "in_HSE06": {"coupling_eV_per_u½Å": 0.082, "coupling_taken_at": "S_C–C_i(-1)", "Sommerfeld_factor_at_300_K": 1.0, "coefficient_at_300_K_cm³_per_s": 7.6e-11, "cross_section_cm²": {"150 K": 5e-18, "450 K": 6.1e-18}, "its_activation_energy_near_300_K_eV": 0.01}}, "hole_capture": {"reaction": "S_C–C_i(-1) + h⁺ → S_C–C_i(0)", "centre": "attractive", "energy_released_eV": {"HSE06": 4.47, "DD-r²SCAN": 4.55, "HISS": 4.91, "r²SCAN": 3.85}, "barrier_on_the_curves_eV": {"HSE06": "over 2.5", "DD-r²SCAN": "over 2.5", "HISS": "over 2.5", "r²SCAN": "over 2.5"}, "Marcus's_barrier_eV": {"HSE06": "over 2.5", "DD-r²SCAN": "over 2.5", "HISS": "over 2.5", "r²SCAN": "over 2.5"}, "emitted_light_eV": {"HSE06": 4.29, "DD-r²SCAN": 4.37, "HISS": 4.68, "r²SCAN": 3.71}, "its_width_at_0_K_eV": {"HSE06": 0.28, "DD-r²SCAN": 0.28, "HISS": 0.31, "r²SCAN": 0.25}, "absorbed_light_that_frees_the_carrier_eV": {"HSE06": 4.64, "DD-r²SCAN": 4.73, "HISS": 5.14, "r²SCAN": 3.99}, "doubts_on_the_cross_section": "In HSE06 the capture releases over three times its relaxation energy, where one vibration gives far too little, and other routes usually take over. An attractive centre often captures much faster through its hydrogen-like states.", "direct_multiphonon_cross_section_at_300_K_cm²": {"HSE06": "under 1e-24", "DD-r²SCAN": "under 1e-24", "HISS": "under 1e-24", "r²SCAN": "under 1e-24"}, "in_HSE06": {"coupling_eV_per_u½Å": 0.048, "coupling_taken_at": "S_C–C_i(0)", "Sommerfeld_factor_at_300_K": 16.0}}, "agreement_between_methods": {"the_level_lies": {"in the gap's upper half": "HSE06, DD-r²SCAN, HISS and r²SCAN"}, "the_lower_barrier_on_the_curves_is": {"the electron's": "HSE06 and r²SCAN"}, "the_electron's_capture_is": {"inverted": "HSE06, DD-r²SCAN, HISS and r²SCAN"}, "the_hole's_capture_is": {"inverted": "HSE06, DD-r²SCAN, HISS and r²SCAN"}, "range_of_λ_among_the_hybrids_as_percent_of_its_mean": 27}, "atoms_in_HSE06": {"orbital_that_takes_the_carrier": "By Löwdin's projections at x = 0.5 and one k-point, which can make like atoms differ, it has 21% on C7 (mostly p), 21% on S1 (mostly s), 7% on C3 (mostly p), 6% on C4 (mostly p), 6% on C8 (mostly p) and 6% on C9 (mostly p), and 5% on the half of the atoms that is furthest from the defect.", "bonds_and_near_distances_that_change_most_Å_from_0_to_-1": ["C7–S1 2.258 → 2.362", "C7–C11 1.609 → 1.552", "C4–S1 1.877 → 1.905", "C3–S1 1.877 → 1.905", "C12–C9 1.524 → 1.506", "C8–C13 1.524 → 1.506"], "columns": "atom | place at x = 0, in Å from the defect's middle | move to x = 1, in Å | moments at x = 0 and 1, in μB", "nearest_atoms": ["C1 | 0.09 -0.82 0.74 | 0.00 0.01 -0.01 | 0.00 0.02", "S1 | 0.70 0.70 -1.06 | 0.01 0.01 -0.01 | 0.00 0.16", "C2 | -0.82 0.09 0.74 | 0.01 0.00 -0.01 | 0.00 0.02", "C3 | 1.28 -0.58 0.18 | 0.02 -0.01 0.01 | 0.00 0.05", "C4 | -0.58 1.28 0.18 | -0.01 0.02 0.01 | 0.00 0.05", "C5 | -0.20 -1.91 1.53 | 0.00 0.00 -0.01 | 0.00 0.01", "C6 | -1.91 -0.20 1.53 | 0.00 0.00 -0.01 | 0.00 0.01", "C7 | -0.88 -0.88 -1.41 | -0.07 -0.07 -0.01 | 0.00 0.22", "C8 | -0.04 1.86 -2.26 | 0.00 0.04 -0.01 | 0.00 0.05", "C9 | 1.86 -0.04 -2.26 | 0.04 0.00 -0.01 | 0.00 0.05", "C10 | 1.89 1.89 -0.36 | -0.01 -0.01 0.00 | 0.00 -0.01", "C11 | -1.78 -1.78 -0.43 | -0.02 -0.02 -0.01 | 0.00 0.02", "C12 | 2.70 0.92 -3.10 | 0.01 -0.01 -0.01 | 0.00 0.01", "C13 | 0.92 2.70 -3.10 | -0.01 0.01 -0.01 | 0.00 0.01"]}, "curves_in_HSE06": {"columns": "x | Q in u½Å | the cell's energy in eV above its own minimum, of S_C–C_i(0) | of S_C–C_i(-1). Brackets mark a point that the curve leaves out, as one charge's electrons are changing their state there or before it, and a dash one that wasn't obtained.", "points": ["-3.67 | -1.77 | 2.616 | (3.574)", "-2.73 | -1.32 | 1.412 | 2.339", "-1.82 | -0.88 | 0.609 | 1.347", "-0.89 | -0.43 | 0.143 | 0.612", "0.00 | 0.00 | 0.000 | 0.173", "0.25 | 0.12 | 0.011 | 0.097", "0.50 | 0.24 | 0.044 | 0.043", "0.75 | 0.36 | 0.099 | 0.011", "1.00 | 0.48 | 0.175 | 0.000", "1.90 | 0.92 | 0.627 | 0.142", "2.84 | 1.38 | 1.405 | 0.604", "3.79 | 1.83 | 2.510 | 1.407", "4.77 | 2.31 | 4.010 | 2.609"]}, "host_crystal": {"primitive_cell_Å": ["0.0000 1.7799 -1.7799", "-1.7799 -1.7799 0.0000", "0.0000 1.7799 1.7799"], "supercell_matrix": [[-3, 0, 3], [-3, 0, -3], [-3, -6, -3]], "nearest_image_Å": 10.7, "means_over_directions_in_r²SCAN": {"optical_permittivity": 5.78, "static_permittivity": 5.78}, "masses_of_one_band_and_valley_in_HSE06": {"electron": {"density_of_states": 0.48, "harmonic_mean": 0.37}, "hole": {"density_of_states": 0.61, "harmonic_mean": 0.33}}}, "notes_on_the_results": {"notes_with_values_in_HSE06_unless_they_name_another_method": ["In DD-r²SCAN and HISS the range of the electron's barrier includes an extension from a point at which two orbitals seem to mix, which tends to be too high."]}, "run_times": ["HSE06 relaxation and search for lower electronic states in our DFT code, 3 runs (217 atoms): 22 to 32 s each on one H100.", "HSE06 in our DFT code: both charges' relaxations, the points of both curves, and the searches for lower electronic states (217 atoms): 165 s on one H100.", "HSE06 relaxation of the perfect supercell, and band edges in the primitive cell, in our DFT code (216 atoms): 9 s on one H200.", "HSE06 electron–phonon couplings with the band edges in our DFT code (217 atoms): 111 s on one H100.", "DD-r²SCAN in our DFT code: both charges' relaxations, the points of both curves, and the searches for lower electronic states (217 atoms): 246 s on one H100.", "DD-r²SCAN relaxation of the perfect supercell, and band edges in the primitive cell, in our DFT code (216 atoms): 15 s on one H200.", "HISS in our DFT code: both charges' relaxations, the points of both curves, and the searches for lower electronic states (217 atoms): 205 s on one H100.", "HISS relaxation of the perfect supercell, and band edges in the primitive cell, in our DFT code (216 atoms): 27 s on one H200.", "r²SCAN in our DFT code: both charges' relaxations, the points of both curves, and the searches for lower electronic states (217 atoms): 956 s on 32 vCPUs (AMD EPYC 9755).", "r²SCAN relaxation of the perfect supercell, and band edges in the primitive cell, in our DFT code (216 atoms): 27 s on 32 vCPUs (Intel Xeon)."]}